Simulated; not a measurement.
{"formula": "CaOsBr6", "space_group": "C2/m", "property": "magnetic ground state among collinear orders", "method": {"name": "r²SCAN+rVV10", "program": "dft", "known_error": "On insulators without a U in our tests, it told rightly whether a magnet has a net moment or is an antiferromagnet in 124 of 135, missed measured ordered moments by 0.4 μB on average, and gave an order to 9 of 22 that really have none. Its competing phases and elements may have used any of our builds. Put on one zero, their energies agreed within 0.13 meV per atom in nine of ten, but about one magnetic run in fifty ended in another state."}, "notes": ["The moments are spins alone, and a site's is that within a sphere whose radius is about 0.4 of its atom's shortest bond. That holds only a third to three quarters of a 4d or 5d ion's spin.", "A label such as Br1 counts that element's sites, in the structure's order.", "The values with spin–orbit coupling rest on a further run, with no atom moved and the spins started along c. All the others leave it out.", "The ground state's two gaps alone don't show whether spin–orbit coupling has inverted the bands.", "Without a U, the gap in r²SCAN+rVV10 of a compound with moments on an open d shell can be several times too narrow.", "With spin–orbit coupling a gap in r²SCAN+rVV10 is usually too narrow, unless the bands are inverted, so it needn't be nearer the real one than the gap without.", "The magnetic orders were compared without spin–orbit coupling, which is strong on Os, and can change which is lowest."], "caution": "Some of these results are doubtful; see the notes after them.", "structure": {"cell": {"a": 8.176, "b": 10.551, "c": 6.846, "beta": 111.19}, "sites": [["Ca", "2a", 0, 0, 0], ["Os", "2c", 0, 0, 0.5], ["Br", "4i", 0.2698, 0, 0.4109], ["Br", "8j", 0.1342, 0.1696, 0.7654]], "relaxed_in": "r²SCAN+rVV10", "starting_structure": "a calculated one from the Alexandria database"}, "values": {"magnetic_order": "antiferromagnetic", "kind_of_order_is_decided_in_this_method": false, "net_moment_μB_per_formula_unit": 0.0, "site_moments_μB": {"Os": [1.27, -1.27], "Br1": [0.05, -0.05], "Br2": [0.03, -0.03]}, "with_spin_orbit": {"sizes_of_spin_moments_μB": {"Os": 1.21}}, "without_it_on_the_same_k_points": {"sizes_of_spin_moments_μB": {"Os": 1.27}}, "list_of_orders": [{"order": "the ground state's order (spins opposed in all of the Os–Os pairs at 6.67 Å and none at 6.85 Å)", "energy_meV_per_magnetic_atom": -1.5}, {"order": "spins opposed in all of the Os–Os pairs at 6.67 Å and all at 6.85 Å", "energy_meV_per_magnetic_atom": -1.4}, {"order": "spins opposed in half of the Os–Os pairs at 6.67 Å and none at 6.85 Å", "energy_meV_per_magnetic_atom": -1.1}, {"order": "spins opposed in half of the Os–Os pairs at 6.67 Å and all at 6.85 Å", "energy_meV_per_magnetic_atom": -0.8}, {"order": "parallel spins", "energy_meV_per_magnetic_atom": 0}]}, "ground_state": {"method": "r²SCAN+rVV10", "program": "dft", "energy_above_hull_meV_per_atom": 71}, "notes_on_the_results": {"notes": ["A second start reached a lower form with another magnetic state, so the kind of order isn't decided.", "By their coarse meshes of k-points, the list's energies can be several meV off.", "Started from a learned potential's guess instead, DFT relaxes the crystal into another form, with space group P-31m and 31.50 Å³ per atom, which is 16 meV per atom lower, and which the energy above the hull doesn't count. That form is ferromagnetic, with moments of up to 1.27 μB within atomic spheres.", "Spins are opposed in all of the Os–Os pairs at 6.67 Å and in none at 6.85 Å. The spins form alternating (010) layers, 5.3 Å apart. With its spins parallel, the net moment is 2.00 μB per formula unit, which counts the spin outside the spheres too.", "This is the lowest state found from 11 collinear starts. The list's distances and energies, per Os, are from rougher runs with fewer k-points, on the structure relaxed from parallel spins. With the two compared states relaxed and with the full k-points, this state lies 1.6 meV per Os below parallel spins. The list leaves out further states, from +0.2 up.", "By the formula's charges, its Os has four 5d electrons, and in an octahedron spin–orbit coupling usually leaves such an ion with no moment (J = 0). So the real crystal may well have no moments on Os, and no order of them. In our tests K₂OsBr₆ and Ba₂YIrO₆ kept their moments even with the coupling, though both are really non-magnetic (Warzanowski et al., doi:10.1103/PhysRevB.108.125120, 2023; and Hammerath et al., arXiv:1707.06027, 2017)."]}}